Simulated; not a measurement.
{"formula": "La5IrSb2", "space_group": "Pnma", "property": "orbital make-up of the electronic states", "method": {"name": "r²SCAN+rVV10, with Löwdin's projections of the states", "program": "our DFT code", "known_error": "In our tests on 61 crystals, our DFT code and VASP agreed within 0.05 eV on a centre and 1 point on a share nine times in ten, but another choice of orbitals often changes a share by 10 to 60% of itself, and typically moves a centre by 0.1 eV, or by 0.3 for an early metal's d and 0.7 for a metal's p."}, "notes": ["Our DFT code projects the states on free atoms' orbitals, made orthogonal by Löwdin's method, and our own script averages over energy, so counts and shares are approximate.", "A shell's centre is the mean energy of the middle 80% of its filled states, over all its element's atoms, and its marks are the means around their 10% and 90% points. Its count includes its share of the bonds, so a formally empty shell has one too.", "Energies are from the Fermi level, and states are counted down to −12 eV, or −17 for La 5d, Sb 5s and Sb 5p. A shell may have gaps between its marks, so its centre is a mean and needn't be a level. Weight in a distant band can pull a mark far out, and the centre too.", "Densities of states are of both spins, and are converged to about 5%, except beside narrow peaks and in dips. Those at the Fermi level are averaged over about 0.1 eV, so beside a steep edge they take in its tail.", "The rest of the states lies in shells that aren't named, such as most elements' outer s, or in no orbital, as between the atoms. Most metals' empty p shells aren't projected on, so their neighbours' counts and shares take in part of that weight.", "The d shell of La is wide enough to take in part of the neighbours' states, so its weight in the filled states and at the Fermi level can be too high.", "The f shell of La is empty in the free atom, so its count is mixed in from other states, and its weight in the filled states and at the Fermi level depends much on the projection.", "These states are calculated without spin–orbit coupling, which would split Ir 5d and Sb 5p."], "values": {"filled_shells": {"La 5d": {"electrons_per_atom": 2.2, "centre_eV": -2.04, "lower_mark_eV": -4.8, "upper_mark_eV": -0.2}, "La 4f": {"electrons_per_atom": 0.2, "centre_eV": -1.85, "lower_mark_eV": -3.4, "upper_mark_eV": -0.2}, "Ir 5d": {"electrons_per_atom": 7.9, "centre_eV": -2.88, "lower_mark_eV": -3.3, "upper_mark_eV": -2.4}, "Sb 5s": {"electrons_per_atom": 1.5, "centre_eV": -9.39, "lower_mark_eV": -9.6, "upper_mark_eV": -9.1}, "Sb 5p": {"electrons_per_atom": 3.7, "centre_eV": -2.65, "lower_mark_eV": -3.6, "upper_mark_eV": -1.8}}, "states_at_the_fermi_level_per_eV_per_atom": 0.7, "mean_states_per_eV_per_atom_in_ranges_from_the_fermi_level": {"−1.5 to 0 eV": 0.5, "−0.3 to 0 eV": 0.82, "0 to 0.3 eV": 0.8, "0 to 1.5 eV": 1.17}, "shares_at_the_fermi_level_percent": {"La 5d": 71, "La 4f": 8, "Sb 5p": 4, "Ir 5d": 3, "the rest": 14}, "states_at_the_fermi_level_per_eV_per_atom_of_its_element": {"La 5d": 0.8, "La 4f": 0.089, "Ir 5d": 0.19, "Sb 5s": 0.007, "Sb 5p": 0.1}}, "structure": {"cell": {"a": 12.885, "b": 9.231, "c": 8.345}, "sites": [["La", "4c", 0.0037, 0.25, 0.0514], ["La", "4c", 0.1997, 0.25, 0.6245], ["La", "4c", 0.2944, 0.25, 0.152], ["La", "8d", 0.0641, 0.5396, 0.3145], ["Ir", "4c", 0.0123, 0.25, 0.4306], ["Sb", "8d", 0.1721, 0.0074, 0.9237]], "relaxed_in": "r²SCAN+rVV10", "starting_structure": "a calculated one from the Alexandria database"}, "ground_state": {"method": "r²SCAN+rVV10", "program": "our DFT code", "energy_above_hull_meV_per_atom": 0, "magnetic_order": "none"}, "notes_on_the_results": {"notes": ["Within 1.5 eV of the Fermi level the density of states, per eV and atom and averaged over about 0.1 eV, is highest (1.86) at the upper end of that range. Within 1.5 eV of the Fermi level it is lowest (0.011) at −1.40 eV."]}, "run_times": {"this_property": ["Our DFT code, r²SCAN+rVV10 single point with density of states (32 atoms, 60 k-points, 280-point k-mesh for the density of states): 5.8 min on 16 vCPUs (Intel Xeon)."]}}